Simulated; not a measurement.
{"formula": "La3Rh3Ga", "space_group": "Cmcm", "property": "electric field gradients and quadrupole couplings", "method": {"name": "r²SCAN", "program": "dft", "known_error": "In our tests on 74 crystals, 83 quadrupole couplings of various elements lay typically 10% from the measured ones, and within 25% four times in five, though small ones can be far off."}, "notes": ["The gradients are for atoms at rest. Vzz is the tensor's principal value of largest size. A coupling is the size of eQVzz/h, for the isotope's tabulated quadrupole moment Q (Stone, IAEA, INDC(NDS)-0833, 2021). A site's number counts its element's sites in the structure's order."], "caution": "Some of these results are doubtful; see the notes after them.", "values": {"sites": {"La1": {"Vzz_1e21_V_per_m2": 5.4, "asymmetry": 0.85, "isotope": "139La", "quadrupole_coupling_size_MHz": 26.9, "highest_NQR_line_MHz": 5.33}, "La2": {"Vzz_1e21_V_per_m2": 9.91, "asymmetry": 0.44, "isotope": "139La", "quadrupole_coupling_size_MHz": 49.3, "highest_NQR_line_MHz": 10.4}, "Rh1": {"Vzz_1e21_V_per_m2": 11.7, "asymmetry": 0.7}, "Rh2": {"Vzz_1e21_V_per_m2": 11.5, "asymmetry": 0.61}, "Ga": {"Vzz_1e21_V_per_m2": 11.8, "asymmetry": 0.27, "Vzz_axis": "at 89° to its shortest bond (to Rh)", "isotope": "69Ga", "quadrupole_coupling_size_MHz": 48.8, "highest_NQR_line_MHz": 24.7}}}, "structure": {"cell": {"a": 4.154, "b": 11.058, "c": 13.818}, "sites": [["La", "4c", 0, 0.0277, 0.25], ["La", "8f", 0, 0.2974, 0.1069], ["Rh", "4c", 0, 0.7509, 0.25], ["Rh", "8f", 0, 0.4209, 0.5857], ["Ga", "4a", 0, 0, 0]], "relaxed_in": "r²SCAN", "starting_structure": "a calculated one from the Alexandria database"}, "ground_state": {"method": "r²SCAN", "program": "dft", "energy_above_hull_meV_per_atom": 39, "magnetic_order": "none"}, "notes_on_the_results": {"notes": ["By Löwdin's projections, Ga's p orbital along the axis of Vzz holds 0.62 electrons, and the two across it 0.77 each on average. These counts move charge from anions to cations, so they compare only between sites with like neighbours, and to about 0.03 electron. In our tests an imbalance of under 0.2 electron followed the gradient poorly.", "At La1, La2, Rh1 and Rh2, a coarser mesh of k-points may change the gradient by up to a quarter, or by 0.04 × 10²¹ V/m² where it is small.", "Where the asymmetry is near 1, Vzz's sign and axis say little."]}, "run_times": {"this_property": ["r²SCAN single point with electric field gradients, 2 runs (14 atoms): 16 s (288 k-points) and 28 s (648 k-points) on 16 vCPUs (AMD EPYC).", "r²SCAN single point (14 atoms, 288 k-points): 28 s on 16 vCPUs (AMD EPYC).", "Together these used 19 vCPU-minutes."]}}